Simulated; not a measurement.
{"formula": "CsYMgSe3", "space_group": "P2_1/m", "property": "band gap", "method": {"name": "HSE06, without phonons or spin–orbit coupling, but for the values that name the coupling", "program": "dft", "known_error": "In our tests on 150 semiconductors to which it gave 1 to 4 eV, HSE06 missed the measured gap by 0.3 eV on average, and was up to about 1 eV too narrow in ionic ones."}, "notes": ["In our tests on 16 gaps under 4 eV, HSE06 with the coupling was 0.2 eV narrower than measured on average, and it can be 1 eV narrower in an ionic crystal."], "caution": "The crystal's structure or ground state is in some doubt; see the notes after the results.", "structure": {"cell": {"a": 9.5, "b": 4.25, "c": 10.248, "beta": 110.24}, "sites": [["Cs", "2e", 0.2201, 0.25, 0.2451], ["Y", "2e", 0.6689, 0.25, 0.1305], ["Mg", "2e", 0.0841, 0.25, 0.6134], ["Se", "2e", 0.1231, 0.25, 0.8679], ["Se", "2e", 0.5214, 0.25, 0.8428], ["Se", "2e", 0.8024, 0.25, 0.4509]], "relaxed_in": "r²SCAN+rVV10", "starting_structure": "a calculated one from the Alexandria database"}, "values": {"band_gap_eV": 3.2, "gap_type": "direct", "valence_top_at": "Γ", "conduction_bottom_at": "Γ", "least_direct_gap_eV": 3.2, "band_gap_with_spin_orbit_eV": 3.11}, "ground_state": {"method": "r²SCAN+rVV10", "program": "dft", "energy_above_hull_meV_per_atom": 32, "band_gap_eV": 2.7, "magnetic_order": "none"}, "notes_on_the_results": {"notes": ["The gap with spin–orbit coupling is HSE06's, less the 0.09 eV that the coupling takes from the gap in r²SCAN on this structure.", "The remaining notes are on the crystal's structure and ground state.", "Another structure of this formula, one from OQMD in space group Cmcm, lies 20 meV per atom below the crystal."]}, "run_times": {"this_property": ["HSE06 single point with band energies (12 atoms, 30 k-points, bands at 7 k-points): 35 s on 16 vCPUs (Intel Xeon).", "r²SCAN single point, 2 runs (12 atoms): 16 s (24 k-points) and 41 s (120 k-points) on 4 vCPUs (Intel Xeon).", "r²SCAN single point with band energies (12 atoms, 24 k-points, bands at 68 k-points): 13 s on 16 vCPUs (Intel Xeon).", "r²SCAN single point with band energies (12 atoms, 24 k-points, bands at 23 k-points): 27 s on 4 vCPUs (Intel Xeon).", "r²SCAN+SOC single point with band energies (12 atoms, 24 k-points, with a search for the band edges over many further k-points): 16 s on 16 vCPUs (Intel Xeon).", "Together these used 23 vCPU-minutes.", "Of these, the runs added for a study of the band edges with spin–orbit coupling (methods run: r²SCAN, r²SCAN+SOC) used 13 vCPU-minutes.", "A calculation may also rest on runs that weren't added for it."]}}